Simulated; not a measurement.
{"formula": "Ba5LaPd4", "space_group": "C2/m", "property": "optical response and colour of a metal", "method": {"name": "r²SCAN", "program": "dft", "known_error": "In our tests on 21 metals, its reflectance near 633 nm missed the measured one by 4 percentage points in the median, but by 19 to 28 in copper, TiN and AuAl₂, and in an earlier test by 38 in VN."}, "notes": ["The spectrum is that of independent particles, without local fields or spin–orbit coupling. The free electrons' damping isn't calculated, but taken as 0.1 eV. The transitions between bands are smeared by 0.1 eV, and their lifetimes, which would smooth peaks and dips, are left out.", "A reflectance is a flat surface's at normal incidence, and the colour is that of its mirror reflection in daylight. They and ε are means over polarisations. The film is free-standing and has that mean ε, and the sunlight is AM1.5G. The sphere is far smaller than the wavelength, and a value for a range is a mean over photon energy.", "r²SCAN misplaces the f levels of La, so the transitions from or to them are unreliable.", "The lowest plasmon is taken as the first energy at which ε₁ rises through zero with an ε₂ under 2, or under 5 if that zero is sharp. The strongest peak of energy loss can lie far higher."], "structure": {"cell": {"a": 19.682, "b": 4.536, "c": 8.937, "beta": 103.79}, "sites": [["Ba", "2a", 0, 0, 0], ["Ba", "4i", 0.3334, 0, 0.6543], ["Ba", "4i", 0.3399, 0, 0.1811], ["La", "2c", 0, 0, 0.5], ["Pd", "4i", 0.1592, 0, 0.583], ["Pd", "4i", 0.498, 0, 0.7281]], "relaxed_in": "r²SCAN", "starting_structure": "a calculated one from the Alexandria database"}, "values": {"unscreened_plasma_energy_of_free_electrons_eV": 2.33, "least_unscreened_plasma_energy_over_polarisations_eV": 2.28, "polarisation_of_plasmon_and_onset": "none, as they are those of the mean ε", "lowest_plasmon_eV": 6.58, "interband_onset_eV": null, "reflectance_percent": {"450 nm": 37, "550 nm": 42, "633 nm": 46, "650 nm": 45}, "permittivity_at_633_nm": {"ε1": -0.54, "ε2": 11}, "interband_ε2": {"0.5 eV": 42, "0.75 eV": 29, "1 eV": 19, "1.25 eV": 14, "1.5 eV": 13, "2 eV": 11, "3 eV": 8.1, "5 eV": 2.9}, "plasmonic_quality_−ε1/ε2_at_633_nm": 0.05, "colour_CIELAB": {"L*": 71, "a*": 1, "b*": 6, "C*": 6}, "sunlight_absorbed_by_an_opaque_piece_percent": 52, "daylight_through_a_10_nm_film_percent": 42, "width_of_hyperbolic_range_eV": 0.0, "absorption_of_a_small_sphere_in_water_um2_per_um3": {"400 to 700 nm": 26, "700 to 1350 nm": 9.6}, "mean_interband_ε2_from_800_to_2500_nm": 22}, "ground_state": {"method": "r²SCAN", "program": "dft", "energy_above_hull_meV_per_atom": 45, "magnetic_order": "none"}, "notes_on_the_results": {"notes": ["The free electrons' plasma energy is 2.33 eV (2.4 at 29° from a, 2.3 at 15° from c and 2.3 along b). The mean ε₁ first rises through zero at 1.45 eV, but with an ε₂ of 13 that is too damped to count as a plasmon. The lowest zero that is sharp, or has little loss, is the plasmon at 6.58 eV.", "The mean ε₂ of the transitions between bands is already over 1 at 0.3 eV, the lowest energy that is looked at, so no onset is given. A clear window, in which it stays under 1 just above the plasmon, is looked for only where the plasmon lies under 5 eV.", "At 633 nm, by axis, ε is −1.4 + 11i along b, −0.61 + 12i at 36° from a and 0.35 + 12i at 50° from c.", "The absorption of a small sphere of it in water has no strong, clear peak between 0.5 and 5 eV, but rises to 140 μm² per μm³ by 5 eV. The sphere's plasmon needs ε₁ near −3.5 and a small ε₂.", "From 2.20 eV to 2.91 eV, ε₁ is negative for one polarisation and positive for another, and that is the widest of several such stretches. But to count as hyperbolic it has to be larger in size than ε₂ in both, and no such range is 0.05 eV wide. Within that stretch it comes nearest at 2.44 eV, where ε is −1.4 + 8.5i nearly perpendicular to the bc plane and 0.90 + 8.8i at 6° from c."]}, "run_times": {"this_property": ["r²SCAN single point with independent-particle optics (10 atoms, 160 k-points, 80-point k-mesh for the optics, 227 bands, k·p interpolation between the k-points): 64 s on 16 vCPUs (AMD EPYC)."]}}